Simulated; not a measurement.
{"formula": "Na2PtI6", "space_group": "R-3", "property": "orbital make-up of the electronic states", "method": {"name": "r²SCAN+rVV10, with Löwdin's projections of the states", "program": "our DFT code", "known_error": "In our tests on 61 crystals, our DFT code and VASP agreed within 0.05 eV on a centre and 1 point on a share nine times in ten, but another choice of orbitals often changes a share by 10 to 60% of itself, and typically moves a centre by 0.1 eV, or by 0.3 for an early metal's d and 0.7 for a metal's p."}, "notes": ["Our DFT code projects the states on free atoms' orbitals, made orthogonal by Löwdin's method, and our own script averages over energy, so counts and shares are approximate.", "A shell's centre is the mean energy of the middle 80% of its filled states, over all its element's atoms, and its marks are the means around their 10% and 90% points. Its count includes its share of the bonds, so a formally empty shell has one too.", "Energies are from the valence-band top, and states are counted down to −12 eV, or −17 for I 5p. A shell may have gaps between its marks, so its centre is a mean and needn't be a level. Weight in a distant band can pull a mark far out, and the centre too.", "The shares of the highest filled and the lowest empty state are means over any states that are degenerate with them. Those within 0.3 eV can differ, since a flatter band nearby can outweigh that state.", "The rest of the states lies in shells that aren't named, such as most elements' outer s, or in no orbital, as between the atoms. Most metals' empty p shells aren't projected on, so their neighbours' counts and shares take in part of that weight.", "These states are calculated without spin–orbit coupling, which would split I 5p and Pt 5d.", "The remaining notes are on the crystal's structure and ground state.", "In our tests on compounds of Rh, Ir, Pd, Pt or Au with oxygen or a halogen, the gap in r²SCAN+rVV10 was typically 30 to 50% narrower than HSE06's, which may itself be too wide.", "With spin–orbit coupling a gap in r²SCAN+rVV10 is usually too narrow, so it needn't be nearer the real one than the gap without."], "structure": {"cell": {"a": 7.556, "c": 19.004}, "sites": [["Na", "6c", 0, 0, 0.3127], ["Pt", "3a", 0, 0, 0], ["I", "18f", 0.0396, 0.3068, 0.0835]], "relaxed_in": "r²SCAN+rVV10", "starting_structure": "a calculated one, made by putting other elements into a structure from the Materials Project or the Crystallography Open Database and relaxing it with the learned potential PET-OMat"}, "values": {"filled_shells": {"Pt 5d": {"electrons_per_atom": 8.7, "centre_eV": -3.49, "lower_mark_eV": -4.4, "upper_mark_eV": -1.1}, "I 5p": {"electrons_per_atom": 5.3, "centre_eV": -1.63, "lower_mark_eV": -4.0, "upper_mark_eV": -0.4}}, "shares_within_0.3_eV_of_the_valence_band_top_percent": {"I 5p": 96, "Pt 5d": 3, "the rest": 1}, "shares_within_0.3_eV_of_the_conduction_band_bottom_percent": {"I 5p": 65, "Pt 5d": 30, "the rest": 5}, "shares_of_the_highest_filled_state_percent": {"I 5p": 99, "the rest": 1}, "shares_of_the_lowest_empty_state_percent": {"I 5p": 64, "Pt 5d": 31, "the rest": 5}}, "ground_state": {"method": "r²SCAN+rVV10", "program": "our DFT code", "energy_above_hull_meV_per_atom": 7, "magnetic_order": "none"}, "run_times": {"this_property": ["Our DFT code, r²SCAN+rVV10 single point with density of states (9 atoms, 4×4×4 k-mesh, 9×9×9 k-mesh for the density of states): 18 s on 16 vCPUs (Intel Xeon)."]}}